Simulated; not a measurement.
{"formula": "Y2MgPdO6", "space_group": "P2_1/c", "property": "infrared spectrum", "method": {"name": "r²SCAN, from the harmonic vibrations at Γ and the Born charges", "program": "dft", "known_error": "In our tests of r²SCAN on 200 measured infrared and Raman lines of 41 crystals, half of the frequencies were within 1.6% and nine in ten within 7%, soft ones worst, but no intensity was compared with a measurement."}, "notes": ["By symmetry, the optical modes are 12Ag + 12Bg, seen in Raman spectra alone; and 17Au + 16Bu, seen in infrared spectra alone.", "Only a few kinds of bond are examined in naming a mode's motion, so it may also stretch others.", "The lines are at their harmonic, transverse frequencies. Stability away from Γ wasn't calculated. Intensities are areas, averaged over directions and for a mole of the formula as it's written. A relative one has the largest as 100, and is null where symmetry forbids the line. Brackets give the direction of the field that is absorbed. Only the main shares of the kinetic energy are given.", "The remaining notes are on the crystal's structure and ground state.", "In our tests on compounds of Rh, Ir, Pd, Pt or Au with oxygen or a halogen, the gap in r²SCAN was typically 30 to 50% narrower than HSE06's, which may itself be too wide."], "caution": "Some of these results are doubtful; see the notes after them.", "values": {"infrared_active_lines": 33, "strongest_line_cm-1": 472, "its_intensity_km_per_mol": 943, "total_intensity_km_per_mol": 7389, "highest_polar_longitudinal_frequency_cm-1": 688, "lines": [{"frequency_cm-1": 93, "symmetry": "Au (∥ b)", "relative_intensity": 0, "raman_active": false, "kinetic_energy": "Y 59%, O 22%, Pd 17%"}, {"frequency_cm-1": 137, "symmetry": "Bg", "relative_intensity": null, "raman_active": true, "kinetic_energy": "Y 94%"}, {"frequency_cm-1": 142, "symmetry": "Ag", "relative_intensity": null, "raman_active": true, "kinetic_energy": "Y 90%"}, {"frequency_cm-1": 149, "symmetry": "Au (∥ b)", "relative_intensity": 3, "raman_active": false, "kinetic_energy": "Y 77%"}, {"frequency_cm-1": 150, "symmetry": "Bu (⊥ b)", "relative_intensity": 19, "raman_active": false, "kinetic_energy": "Pd 40%, O 32%, Y 28%"}, {"frequency_cm-1": 151, "symmetry": "Bg", "relative_intensity": null, "raman_active": true, "kinetic_energy": "Y 52%, O 48%"}, {"frequency_cm-1": 154, "symmetry": "Ag", "relative_intensity": null, "raman_active": true, "kinetic_energy": "Y 87%"}, {"frequency_cm-1": 171, "symmetry": "Ag", "relative_intensity": null, "raman_active": true, "kinetic_energy": "Y 75%, O 25%"}, {"frequency_cm-1": 179, "symmetry": "Au (∥ b)", "relative_intensity": 2, "raman_active": false, "kinetic_energy": "Y 38%, Pd 30%, O 22%"}, {"frequency_cm-1": 180, "symmetry": "Bu (⊥ b)", "relative_intensity": 33, "raman_active": false, "kinetic_energy": "Y 69%, O 16%"}, {"frequency_cm-1": 189, "symmetry": "Bu (⊥ b)", "relative_intensity": 31, "raman_active": false, "kinetic_energy": "Y 46%, O 22%, Pd 21%"}, {"frequency_cm-1": 191, "symmetry": "Bu (⊥ b)", "relative_intensity": 34, "raman_active": false, "kinetic_energy": "Pd 39%, Y 38%, O 16%"}, {"frequency_cm-1": 208, "symmetry": "Au (∥ b)", "relative_intensity": 10, "raman_active": false, "kinetic_energy": "Pd 66%, O 19%"}, {"frequency_cm-1": 218, "symmetry": "Bg", "relative_intensity": null, "raman_active": true, "kinetic_energy": "Y 94%"}, {"frequency_cm-1": 224, "symmetry": "Au (∥ b)", "relative_intensity": 27, "raman_active": false, "kinetic_energy": "Pd 44%, Y 41%"}, {"frequency_cm-1": 255, "symmetry": "Bg", "relative_intensity": null, "raman_active": true, "kinetic_energy": "O 69%, Y 31%"}, {"frequency_cm-1": 271, "symmetry": "Au (∥ b)", "relative_intensity": 0, "raman_active": false, "kinetic_energy": "O 81%"}, {"frequency_cm-1": 272, "symmetry": "Ag", "relative_intensity": null, "raman_active": true, "kinetic_energy": "O 77%, Y 23%"}, {"frequency_cm-1": 289, "symmetry": "Ag", "relative_intensity": null, "raman_active": true, "kinetic_energy": "O 85%, Y 15%"}, {"frequency_cm-1": 301, "symmetry": "Au (∥ b)", "relative_intensity": 16, "raman_active": false, "kinetic_energy": "Mg 67%, O 28%"}, {"frequency_cm-1": 311, "symmetry": "Au (∥ b)", "relative_intensity": 0, "raman_active": false, "kinetic_energy": "O 81%"}, {"frequency_cm-1": 312, "symmetry": "Bg", "relative_intensity": null, "raman_active": true, "kinetic_energy": "O 94%"}, {"frequency_cm-1": 314, "symmetry": "Bu (⊥ b)", "relative_intensity": 9, "raman_active": false, "kinetic_energy": "O 80%"}, {"frequency_cm-1": 323, "symmetry": "Bu (⊥ b)", "relative_intensity": 21, "raman_active": false, "kinetic_energy": "O 62%, Pd 29%"}, {"frequency_cm-1": 324, "symmetry": "Ag", "relative_intensity": null, "raman_active": true, "kinetic_energy": "O 97%"}, {"frequency_cm-1": 328, "symmetry": "Bu (⊥ b)", "relative_intensity": 10, "raman_active": false, "kinetic_energy": "Mg 73%, Pd 17%", "motion": "stretches Mg–O"}, {"frequency_cm-1": 342, "symmetry": "Bg", "relative_intensity": null, "raman_active": true, "kinetic_energy": "O 93%"}, {"frequency_cm-1": 348, "symmetry": "Bu (⊥ b)", "relative_intensity": 19, "raman_active": false, "kinetic_energy": "Mg 74%", "motion": "stretches Mg–O"}, {"frequency_cm-1": 358, "symmetry": "Au (∥ b)", "relative_intensity": 2, "raman_active": false, "kinetic_energy": "Mg 55%, O 23%"}, {"frequency_cm-1": 369, "symmetry": "Au (∥ b)", "relative_intensity": 16, "raman_active": false, "kinetic_energy": "Mg 64%, O 25%"}, {"frequency_cm-1": 376, "symmetry": "Bu (⊥ b)", "relative_intensity": 13, "raman_active": false, "kinetic_energy": "O 51%, Mg 36%"}, {"frequency_cm-1": 405, "symmetry": "Au (∥ b)", "relative_intensity": 52, "raman_active": false, "kinetic_energy": "O 59%, Mg 29%"}, {"frequency_cm-1": 407, "symmetry": "Ag", "relative_intensity": null, "raman_active": true, "kinetic_energy": "O 97%"}, {"frequency_cm-1": 418, "symmetry": "Bg", "relative_intensity": null, "raman_active": true, "kinetic_energy": "O 89%"}, {"frequency_cm-1": 429, "symmetry": "Bu (⊥ b)", "relative_intensity": 3, "raman_active": false, "kinetic_energy": "Mg 54%, O 36%", "motion": "stretches Mg–O"}, {"frequency_cm-1": 432, "symmetry": "Au (∥ b)", "relative_intensity": 24, "raman_active": false, "kinetic_energy": "O 78%"}, {"frequency_cm-1": 437, "symmetry": "Ag", "relative_intensity": null, "raman_active": true, "kinetic_energy": "O 98%"}, {"frequency_cm-1": 452, "symmetry": "Bu (⊥ b)", "relative_intensity": 61, "raman_active": false, "kinetic_energy": "O 83%"}, {"frequency_cm-1": 458, "symmetry": "Ag", "relative_intensity": null, "raman_active": true, "kinetic_energy": "O 99%"}, {"frequency_cm-1": 462, "symmetry": "Bg", "relative_intensity": null, "raman_active": true, "kinetic_energy": "O 97%"}, {"frequency_cm-1": 472, "symmetry": "Bu (⊥ b)", "relative_intensity": 100, "raman_active": false, "kinetic_energy": "O 80%"}, {"frequency_cm-1": 474, "symmetry": "Au (∥ b)", "relative_intensity": 14, "raman_active": false, "kinetic_energy": "O 90%"}, {"frequency_cm-1": 500, "symmetry": "Au (∥ b)", "relative_intensity": 24, "raman_active": false, "kinetic_energy": "O 75%, Mg 23%", "motion": "stretches Mg–O"}, {"frequency_cm-1": 514, "symmetry": "Bg", "relative_intensity": null, "raman_active": true, "kinetic_energy": "O 100%"}, {"frequency_cm-1": 517, "symmetry": "Bu (⊥ b)", "relative_intensity": 2, "raman_active": false, "kinetic_energy": "O 99%"}, {"frequency_cm-1": 568, "symmetry": "Bu (⊥ b)", "relative_intensity": 6, "raman_active": false, "kinetic_energy": "O 86%", "motion": "stretches Pd–O"}, {"frequency_cm-1": 572, "symmetry": "Au (∥ b)", "relative_intensity": 83, "raman_active": false, "kinetic_energy": "O 86%", "motion": "stretches Pd–O"}, {"frequency_cm-1": 577, "symmetry": "Ag", "relative_intensity": null, "raman_active": true, "kinetic_energy": "O 100%", "motion": "stretches Pd–O"}, {"frequency_cm-1": 578, "symmetry": "Bg", "relative_intensity": null, "raman_active": true, "kinetic_energy": "O 100%", "motion": "stretches Pd–O"}, {"frequency_cm-1": 582, "symmetry": "Ag", "relative_intensity": null, "raman_active": true, "kinetic_energy": "O 100%", "motion": "stretches Pd–O"}, {"frequency_cm-1": 586, "symmetry": "Bu (⊥ b)", "relative_intensity": 83, "raman_active": false, "kinetic_energy": "O 87%", "motion": "stretches Pd–O"}, {"frequency_cm-1": 596, "symmetry": "Au (∥ b)", "relative_intensity": 0, "raman_active": false, "kinetic_energy": "O 85%", "motion": "stretches Pd–O"}, {"frequency_cm-1": 599, "symmetry": "Bu (⊥ b)", "relative_intensity": 55, "raman_active": false, "kinetic_energy": "O 86%", "motion": "stretches Pd–O"}, {"frequency_cm-1": 618, "symmetry": "Au (∥ b)", "relative_intensity": 9, "raman_active": false, "kinetic_energy": "O 84%, Pd 15%", "motion": "stretches Pd–O"}, {"frequency_cm-1": 620, "symmetry": "Bg", "relative_intensity": null, "raman_active": true, "kinetic_energy": "O 99%", "motion": "stretches Pd–O"}, {"frequency_cm-1": 633, "symmetry": "Bg", "relative_intensity": null, "raman_active": true, "kinetic_energy": "O 100%", "motion": "stretches Pd–O and Mg–O"}, {"frequency_cm-1": 638, "symmetry": "Ag", "relative_intensity": null, "raman_active": true, "kinetic_energy": "O 100%", "motion": "stretches Pd–O"}]}, "structure": {"cell": {"a": 5.297, "b": 5.638, "c": 9.262, "beta": 124.62}, "sites": [["Y", "4e", 0.2697, 0.0723, 0.7491], ["Mg", "2a", 0, 0, 0], ["Pd", "2d", 0.5, 0, 0.5], ["O", "4e", 0.1364, 0.044, 0.2532], ["O", "4e", 0.2502, 0.6927, 0.0576], ["O", "4e", 0.3743, 0.1991, 0.06]], "relaxed_in": "r²SCAN", "starting_structure": "a calculated one from the Alexandria database"}, "ground_state": {"method": "r²SCAN", "program": "dft", "energy_above_hull_meV_per_atom": 10, "magnetic_order": "none"}, "notes_on_the_results": {"notes": ["The second strongest line, at 572 cm⁻¹, is 83% as strong as the strongest, so a small error could make them change places.", "The Born charges, as means over directions and each element's atoms, are 3.90 for Y, 2.52 for Mg, 2.55 for Pd and −2.15 for O. A line's dipole needn't follow from the mean Born charges, since their principal values run from −3.09 to −1.42 for O."]}, "run_times": {"this_property": ["r²SCAN DFPT Γ-point phonons, permittivity and Born charges with their ground state (20 atoms, 72 k-points, further k-points of its own for the field's response): 3.1 min on 16 vCPUs (Intel Xeon)."]}}